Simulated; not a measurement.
{"formula": "Zr2Co", "space_group": "I4/mcm", "property": "a structure, formation energy and energy above competing phases from up to four learned potentials", "method": {"name": "a look by learned potentials, starting from the crystal as relaxed in r²SCAN", "program": "UPET 0.3.1; MACE 0.3.16; ASE 3.30", "run_in": "the learned potential PET-OMATPES", "as_run": ["Learned potentials relaxed the crystal again, with its symmetry kept, so the structure and all values here come from their relaxations and not from DFT's. They give no moments and no gap. This is PET-OMATPES's structure."], "in_general": "Up to four learned potentials, and not DFT, relax the crystal, its elements and its likeliest competing phases: PET-MAD 1.6 and PET-OMATPES, which learned r²SCAN, and PET-OMat and MACE-MPA-0, which learned PBE. The first that suits it gives the values. None has dispersion or tells magnetic orders apart. For nine in ten dense, nonmagnetic crystals, volume was within 1% of r²SCAN's, and energy above competing phases within 25 meV per atom. ASE relaxes each structure, and our own scripts compare their energies. A gas is taken as a solid, with a fixed correction to r²SCAN's gas in the potentials that learned that functional.", "caveats": ["In our tests against r²SCAN, PET-OMATPES's formation energies were typically 0.1 eV too low for each Co (with a scatter of 0.1)."]}, "notes": ["potential | learned from | space group | volume (Å³ per atom) | formation energy (eV per atom) | height above the lowest mixture (meV per atom) | height above the formula's lowest other listed structure (meV per atom)", "In our tests against r²SCAN, PET-OMATPES's formation energies were typically 0.1 eV too low for each Co (with a scatter of 0.1).", "Fixed settings of the potentials' relaxations of a crystal and its competing phases, unless a run says otherwise: BFGS moves the atoms and the cell together, in steps of up to 0.15 Å, until the forces are under 0.003 eV/Å or ten energies in a row lie within 0.04 meV per atom. It stops after 300 steps, or fewer in a cell of over 20 atoms, and has then settled only if its energy moved by under 2 meV per atom in the last fifth of those steps."], "structure": {"cell": {"a": 6.317, "c": 5.598}, "sites": [["Zr", "8h", 0.1752, 0.6752, 0], ["Co", "4a", 0, 0, 0.25]], "relaxed_in": "r²SCAN", "starting_structure": "a measured one from the Crystallography Open Database"}, "values": {"volume_in_a_learned_potential_at_its_own_relaxed_structure_in_Å³_per_atom": 18.34, "formation_energy_in_a_learned_potential_at_its_own_relaxed_structures_in_eV_per_atom": -0.179, "energy_above_competing_phases_in_a_learned_potential_at_its_own_relaxed_structures_in_meV_per_atom": 47}, "notes_on_the_results": {"notes": ["Learned potentials relaxed the crystal again, with its symmetry kept, so the structure and all values here come from their relaxations and not from DFT's. They give no moments and no gap. This is PET-OMATPES's structure.", "Relaxed Zr₂Co: space group I4/mcm, 6 atoms in the primitive cell, 18.34 Å³ per atom, 7.29 g/cm³", "{\"group\": \"I4/mcm\", \"cell\": {\"a\": 6.283, \"c\": 5.574}, \"sites\": [[\"Zr\", \"8h\", 0.1752, 0.6752, 0], [\"Co\", \"4a\", 0, 0, 0.25]]}", "Neighbours: Zr has 4 Co at 2.71 Å and 11 Zr at 3.09 to 3.55 Å. Co has 8 Zr at 2.71 Å and 2 Co at 2.79 Å.", "PET-OMATPES | r²SCAN | I4/mcm | 18.34 | −0.179 | 47 | −44", "PET-OMat | PBE | I4/mcm | 18.50 | −0.262 | 0 | −52", "MACE-MPA-0 | PBE | I4/mcm | 18.47 | −0.258 | −14 | −45", "Each potential's energies are on its own scale. It relaxed the elements too, and the listed phases that were likeliest to compete: 3 compounds of other formulas and one other structure of this formula. In PET-OMATPES the energy above these competing phases is 47 meV per atom, which is the height above the mixture.", "PET-MAD is left out, since it learned from calculations without spin. Given the above, the following numbers count as no result, and can be far off. PET-MAD gave a volume of 18.32 Å³ per atom, a formation energy of −0.339 eV per atom, a height of −10 meV per atom above the lowest mixture and a height of −47 meV per atom above the formula's lowest other listed structure.", "In PET-OMATPES, the lowest mixture is 67% ZrCo (from the Materials Project, space group Pm-3m) and 33% elemental Zr (space group P6_3/mmc), by atoms. In PET-OMat, MACE-MPA-0 and PET-MAD, it is 83% Zr₇Co₃ (from Alexandria, space group P6_3mc) and 17% ZrCo (from the Materials Project, space group Pm-3m), by atoms. In each potential, the formula's lowest other listed structure is Zr₂Co (from the Materials Project, space group Fd-3m).", "Relaxing the crystal took 10 steps in PET-OMATPES (from PET-OMat's result), 10 steps in PET-OMat and 10 steps in MACE-MPA-0."]}, "run_times": {"this_calculation": ["The learned potentials MACE-MPA-0, PET-MAD, PET-OMat and PET-OMATPES, relaxation in each, 9 runs: from 10 s to 22 s (both of those: 2 atoms) on 4 vCPUs (AMD EPYC), summing to 2.4 min."]}}